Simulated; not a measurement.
{"formula": "TiIr", "space_group": "P4/mmm", "property": "orbital make-up of the electronic states", "method": {"name": "r²SCAN, with Löwdin's projections of the states", "program": "our DFT code", "known_error": "In our tests on 61 crystals, our DFT code and VASP agreed within 0.05 eV on a centre and 1 point on a share nine times in ten, but another choice of orbitals often changes a share by 10 to 60% of itself, and typically moves a centre by 0.1 eV, or by 0.3 for an early metal's d and 0.7 for a metal's p."}, "notes": ["Our DFT code projects the states on free atoms' orbitals, made orthogonal by Löwdin's method, and our own script averages over energy, so counts and shares are approximate.", "A shell's centre is the mean energy of the middle 80% of its filled states, over all its element's atoms, and its marks are the means around their 10% and 90% points. Its count includes its share of the bonds, so a formally empty shell has one too.", "Energies are from the Fermi level, and states are counted down to −12 eV, or −17 for Ti 3d. A shell may have gaps between its marks, so its centre is a mean and needn't be a level. Weight in a distant band can pull a mark far out, and the centre too.", "Densities of states are of both spins, and are converged to about 5%, except beside narrow peaks and in dips. Those at the Fermi level are averaged over about 0.1 eV, so beside a steep edge they take in its tail.", "The rest of the states lies in shells that aren't named, such as most elements' outer s, or in no orbital, as between the atoms. Most metals' empty p shells aren't projected on, so their neighbours' counts and shares take in part of that weight.", "These states are calculated without spin–orbit coupling, which would split Ir 5d.", "The remaining notes are on the crystal's structure and ground state.", "A real form can lie above another if it is made at high pressure or temperature. DFT can also misrank two forms, as r²SCAN puts rutile above anatase, and hcp Co above bcc."], "values": {"filled_shells": {"Ti 3d": {"electrons_per_atom": 2.8, "centre_eV": -2.86, "lower_mark_eV": -5.4, "upper_mark_eV": -0.3}, "Ir 5d": {"electrons_per_atom": 8.0, "centre_eV": -3.64, "lower_mark_eV": -5.4, "upper_mark_eV": -1.8}}, "states_at_the_fermi_level_per_eV_per_atom": 0.93, "mean_states_per_eV_per_atom_in_ranges_from_the_fermi_level": {"−1.5 to 0 eV": 0.53, "−0.3 to 0 eV": 0.81, "0 to 0.3 eV": 0.92, "0 to 1.5 eV": 1.21}, "shares_at_the_fermi_level_percent": {"Ti 3d": 68, "Ir 5d": 20, "the rest": 12}, "states_at_the_fermi_level_per_eV_per_atom_of_its_element": {"Ti 3d": 1.26, "Ir 5d": 0.37}}, "structure": {"cell": {"a": 2.925, "c": 3.475}, "sites": [["Ti", "1a", 0, 0, 0], ["Ir", "1d", 0.5, 0.5, 0.5]], "relaxed_in": "r²SCAN", "starting_structure": "a measured one from the Crystallography Open Database"}, "ground_state": {"method": "r²SCAN", "program": "our DFT code", "energy_above_hull_meV_per_atom": 24, "magnetic_order": "none"}, "notes_on_the_results": {"notes": ["Within 1.5 eV of the Fermi level the density of states, per eV and atom and averaged over about 0.1 eV, is highest (1.74) at the upper end of that range. Within 1.5 eV of the Fermi level it is lowest (0.39) at −0.80 eV.", "The remaining notes are on the crystal's structure and ground state.", "The crystal lies 24 meV per atom above another structure of this formula, one from OQMD in space group Cmmm."]}, "run_times": {"this_property": ["Our DFT code, r²SCAN single point with density of states (2 atoms, 1,440 k-points, 9,196-point k-mesh for the density of states): 9 s on 4 vCPUs (AMD EPYC)."]}}